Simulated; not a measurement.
{"formula": "Pt4AuSe8", "space_group": "F-43m", "property": "optical response and colour of a metal", "method": {"name": "r²SCAN", "program": "dft", "known_error": "In our tests on 21 metals, its reflectance near 633 nm missed the measured one by 4 percentage points in the median, but by 19 to 28 in copper, TiN and AuAl₂, and in an earlier test by 38 in VN."}, "notes": ["The spectrum is that of independent particles, without local fields or spin–orbit coupling. The free electrons' damping isn't calculated, but taken as 0.1 eV. The transitions between bands are smeared by 0.1 eV, and their lifetimes, which would smooth peaks and dips, are left out.", "A reflectance is a flat surface's at normal incidence, and the colour is that of its mirror reflection in daylight. They and ε are means over polarisations. The film is free-standing and has that mean ε, and the sunlight is AM1.5G. The sphere is far smaller than the wavelength, and a value for a range is a mean over photon energy. The dip is the lowest clear local minimum from 390 to 750 nm, and its place is only rough.", "The lowest plasmon is taken as the first energy at which ε₁ rises through zero with an ε₂ under 2, or under 5 if that zero is sharp. The strongest peak of energy loss can lie far higher."], "structure": {"cell": {"a": 10.621}, "sites": [["Pt", "16e", 0.3775, 0.3775, 0.3775], ["Au", "4a", 0, 0, 0], ["Se", "16e", 0.1392, 0.1392, 0.1392], ["Se", "16e", 0.6136, 0.6136, 0.6136]], "relaxed_in": "r²SCAN", "starting_structure": "a calculated one from the Alexandria database"}, "values": {"unscreened_plasma_energy_of_free_electrons_eV": 2.39, "lowest_plasmon_eV": 4.38, "interband_onset_eV": null, "width_of_clear_window_above_plasmon_eV": 0.0, "reflectance_percent": {"450 nm": 46, "550 nm": 44, "633 nm": 40, "650 nm": 39}, "permittivity_at_633_nm": {"ε1": 12, "ε2": 11}, "dip_in_reflectance": {"wavelength_nm": 660, "reflectance_percent": 39}, "interband_ε2": {"0.5 eV": 5.2, "0.75 eV": 6.0, "1 eV": 4.8, "1.25 eV": 9.7, "1.5 eV": 14, "2 eV": 12, "3 eV": 13, "5 eV": 5.3}, "colour_CIELAB": {"L*": 72, "a*": -4, "b*": -4, "C*": 5}, "sunlight_absorbed_by_an_opaque_piece_percent": 58, "daylight_through_a_10_nm_film_percent": 28, "absorption_of_a_small_sphere_in_water_um2_per_um3": {"400 to 700 nm": 12, "700 to 1350 nm": 3.6}, "mean_interband_ε2_from_800_to_2500_nm": 7.5}, "ground_state": {"method": "r²SCAN", "program": "dft", "energy_above_hull_meV_per_atom": 58, "magnetic_order": "none"}, "notes_on_the_results": {"notes": ["The mean ε₁ first rises through zero at 0.58 eV, but with an ε₂ of 7.1 that is too damped to count as a plasmon. The lowest zero that is sharp, or has little loss, is the plasmon at 4.38 eV.", "Up to 8 eV, the mean ε₂ of the transitions between bands has local peaks of 14 at 1.5 eV, 22 at 2.5 eV and 8.6 at 6.6 eV. It is already over 1 at 0.3 eV, the lowest energy that is looked at, so no onset is given. It is over 1 at the plasmon, so no clear window, in which it would stay under 1, opens there.", "Between 0.5 and 5 eV, a small sphere of it in water absorbs with its most prominent peak at 4.29 eV, where its cross-section for each volume is 71 μm² per μm³ and ε is −0.77 + 4.9i. The sphere's plasmon needs ε₁ near −3.5 and a small ε₂."]}, "run_times": {"this_property": ["r²SCAN single point with independent-particle optics (13 atoms, 6×6×6 k-mesh, 217 bands, k·p interpolation between the k-points): 2.9 min on 4 vCPUs (Intel Xeon)."]}}